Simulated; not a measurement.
{"formula": "YSc2Te", "space_group": "Cmcm", "property": "relaxed structure and formation energy", "method": {"name": "r²SCAN+rVV10", "program": "dft", "known_error": "On compounds with a large volume per atom in our tests, it missed measured formation enthalpies by 0.06 eV per atom and volumes by 1.7% on average. Its competing phases and elements may have used any of our builds. Put on one zero, their energies agreed within 0.13 meV per atom in nine of ten, but about one magnetic run in fifty ended in another state."}, "notes": ["A learned potential took the relaxation's first steps, and DFT finished it. No distortion of lower symmetry was looked for, except any that an order of spins or orbitals brings, so the crystal may be unstable against one.", "The values with spin–orbit coupling rest on a further run, with no atom moved and the spins started along c. All the others leave it out.", "The hull is built from a list of measured and predicted phases of these elements, in the same method. Most of those were relaxed by a learned potential and then loosely by DFT, which in a few left the potential's cell as it was.", "In our tests the cohesive energies of 22 transition metals missed by 0.4 eV per atom on average, and a compound carries its elements' errors in proportion.", "The states at the Fermi level are averaged over about 0.1 eV.", "The formation energy is relative to hcp Y (ferromagnetic in r²SCAN+rVV10, unlike the real metal; the moments lower that metal by about 40 meV per Y atom), hcp Sc (ferromagnetic in r²SCAN+rVV10, unlike the real metal; the moments lower that metal by about 40 meV per Sc atom) and trigonal Te.", "Our list of phases has no other structure of this formula, so none was compared."], "caution": "Some of these results are doubtful; see the notes after them.", "values": {"formation_energy_eV_per_atom": -0.753, "energy_above_hull_meV_per_atom": 39, "cohesive_energy_eV_per_atom": 4.57, "band_gap_eV": 0.0, "states_at_fermi_level_per_eV_per_atom": 0.77, "unenhanced_sommerfeld_coefficient_mJ_per_K2_per_mol_of_atoms": 1.81, "density_g_per_cm3": 5.02, "volume_Å3_per_atom": 25.35, "magnetic_order": "ferromagnetic", "kind_of_order_is_decided_in_this_method": false, "net_moment_μB_per_formula_unit": 0.93, "formation_energy_with_spin_orbit_eV_per_atom": -0.748, "band_gap_with_spin_orbit_eV": 0.0, "states_at_fermi_level_with_spin_orbit_per_eV_per_atom": 0.77, "dimensions_of_bonding": 3, "is_polar": false, "nearest_neighbours_Å": {"Sc–Te": 2.94, "Y–Te": 3.14}, "neighbours": {"Y": "3 Te (2 at 3.14 and 1 at 3.28 Å), 8 Sc (4 at 3.41 and 4 at 3.50 Å) and 2 Y at 3.90 Å", "Sc": "3 Te (2 at 2.94 and 1 at 3.01 Å), 3 Sc (1 at 3.24 and 2 at 3.30 Å) and 4 Y (2 at 3.41 and 2 at 3.50 Å)", "Te": "6 Sc (4 at 2.94 and 2 at 3.01 Å) and 3 Y (2 at 3.14 and 1 at 3.28 Å)"}, "lowest_mixture_of_other_formulas": [{"formula": "YScTe", "space_group": "P4/nmm", "share_of_atoms": 0.75, "formation_energy_eV_per_atom": -1.057, "structure_is_from": "Alexandria"}, {"formula": "Sc", "share_of_atoms": 0.25}], "energy_above_that_mixture_meV_per_atom": 39}, "structure": {"cell": {"a": 3.897, "b": 11.48, "c": 9.067}, "sites": [["Y", "4c", 0, 0.0524, 0.25], ["Sc", "8f", 0, 0.3621, 0.0386], ["Te", "4c", 0, 0.7668, 0.25]], "relaxed_in": "r²SCAN+rVV10", "before_relaxation": {"source": "a calculated one from the Alexandria database", "space_group": "Cmcm", "cell": {"a": 3.861, "b": 11.578, "c": 9.153}, "sites": [["Y", "4c", 0, 0.0505, 0.25], ["Sc", "8f", 0, 0.3634, 0.0367], ["Te", "4c", 0, 0.7659, 0.25]]}}, "notes_on_the_results": {"notes": ["Through its 3 Te, Y shares edges with 2 Sc, and corners with 6 Y (Y–Te–Y 77 to 142°) and 14 Sc. Through its 3 Te, Sc shares edges with 1 Y and 3 Sc, and corners with 7 Y and 9 Sc (Sc–Te–Sc 83 to 139°).", "The relaxed crystal is itself among the listed phases, one from Alexandria.", "The magnetic order is undecided, since the lowest states are too close to rank with confidence. DFT often gives a metal weak moments that the real one lacks, so this one's may not be real."]}, "run_times": {"relaxation_and_ground_state": ["The learned potential PET-MAD, first guess at the structure, which DFT may not use (8 atoms): 13 s on 4 vCPUs (Intel Xeon).", "r²SCAN+rVV10 single point, 3 runs (8 atoms): from 12 s (240 k-points, light settings) to 23 s (432 k-points) on 4 vCPUs (AMD EPYC), summing to 58 s.", "r²SCAN+rVV10 single point, 16 runs (spin-polarised): from 12 s (8 atoms, 240 k-points, light settings) to 79 s (16 atoms, 150 k-points, light settings) on 16 vCPUs (AMD EPYC), summing to 7.9 min.", "r²SCAN+rVV10 relaxation, 2 runs (8 atoms, 192 k-points): 13 s (5 steps) and 30 s (spin-polarised, 6 steps) on 16 vCPUs (AMD EPYC).", "r²SCAN+rVV10 single point with band energies (8 atoms, 432 k-points, bands at 187 k-points, spin-polarised): 26 s on 16 vCPUs (AMD EPYC).", "r²SCAN+rVV10 single point with density of states (8 atoms, 96 k-points, 768-point k-mesh for the density of states, spin-polarised): 16 s on 16 vCPUs (AMD EPYC).", "r²SCAN+rVV10+SOC single point with density of states (8 atoms, 96 k-points, 768-point k-mesh for the density of states): 42 s on 16 vCPUs (AMD EPYC).", "Together these used 2.8 vCPU-hours."]}}